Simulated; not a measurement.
{"material": "amorphous Al₀.₆Zr₀.₄O₁.₄₆N₀.₁₆ on GaN", "family": "amorphous insulators on GaN and silicon carbide", "design": {"channel": "GaN", "host": "Al", "guest": "Zr", "share": 0.4, "nitrogen": 0.1}, "what": "one cell of amorphous Al₀.₆Zr₀.₄O₁.₄₆N₀.₁₆", "formula": "Al27Zr18N7O66", "method": "Quenched from the melt with the learned potential PET-MAD, which also gave the vibrations, and relaxed with its cell in r²SCAN (our DFT code). The gap with vibrations is from one snapshot, so its difference from the gap at rest is noisy. A gap is at Γ. It passes over one filled level for every 20 anions, and up to as many empty ones that are spread over fewer than ten atoms. The optical permittivity is from r²SCAN in VASP.", "check_against_measurements": {"summary": "Barriers for holes were compared with 18 photoemission values from three groups, mostly of simple oxides on GaN. A change of insulator within one group's values was 0.63 eV off, against 1.03 eV for predicting no change, but among the metal oxides alone it was hardly better than predicting no change. Barriers for electrons failed the same check (1.6 eV off, no better than no change), and oxynitrides, the interface's own dipole and the other properties are unchecked.", "properties": {"barrier for holes": {"bar": "missed, with an error in a change of 0.63 eV, where 0.5 was allowed and predicting no change gives 1.03", "least_change_taken_as_resolved": "0.65 eV"}}, "failed": {"barrier for electrons": "an error in a change of 1.63 eV, against a bar of 0.50 and 1.60 for predicting no change"}}, "known_limit": "Against 12 measured cases on GaN and SiC, ten of this method's conduction edges were within about 0.8 eV, as often high as low. MgO's was about 3 eV too low, and that of an oxide of Al and Ti 1.5 eV too high. So a change in the barrier for electrons between insulators was no better than predicting none.", "caveats": ["By our own rule, a cell is partly crystallised if its cations' strongest Bragg peak is over half a perfect crystal's. Glassy ones have 0.15 to 0.4 of it, and some lie between.", "The hybrid's gaps of these glasses can miss those of real films by about 2 eV either way. Silica's is 9.9 eV against a measured 8.9 (Afanas'ev and Stesmans, 2000), and MgO's barriers on GaN are 2.3 eV for holes and 0.1 for electrons, against a measured 1.2 and 2.8 (Supardan and colleagues, 2019)."], "quench_ps": 13.8, "partly_crystallised": false, "density_g_cm3": 4.015, "optical_permittivity_zz": 3.603, "gap_ev": {"r2scan": 4.244, "hse06": 5.266, "dielectric_dependent_pbe0": 6.27, "dielectric_dependent_pbe0_with_vibrations": 6.044}, "cations": {"Al": {"anions_around": 4.333, "median_bond_angstrom": 1.818}, "Zr": {"anions_around": 6.444, "median_bond_angstrom": 2.16}}, "largest_force_left_ev_angstrom": 0.016, "structure_from_learned_potential": {"lattice_angstrom": [[11.444, 0.0, 0.0], [0.0, 11.444, 0.0], [0.0, 0.0, 11.444]], "sites_fractional": [["O", 0.4841, 0.9004, 0.3628], ["O", 0.3369, 0.1133, 0.7695], ["N", 0.6634, 0.0527, 0.5307], ["O", 0.5578, 0.5242, 0.9698], ["O", 0.9366, 0.4645, 0.3387], ["O", 0.2165, 0.6113, 0.1859], ["O", 0.7383, 0.6251, 0.7566], ["Zr", 0.185, 0.0825, 0.276], ["O", 0.9905, 0.5733, 0.0789], ["O", 0.0782, 0.462, 0.6552], ["O", 0.9749, 0.8003, 0.0976], ["N", 0.8123, 0.186, 0.9751], ["O", 0.1375, 0.1888, 0.617], ["O", 0.6638, 0.839, 0.1223], ["Al", 0.4729, 0.1786, 0.8027], ["O", 0.1821, 0.599, 0.9329], ["Zr", 0.8022, 0.4123, 0.4754], ["Al", 0.168, 0.5728, 0.5911], ["O", 0.7738, 0.1641, 0.2239], ["Zr", 0.5698, 0.2153, 0.5211], ["O", 0.6994, 0.924, 0.3232], ["Zr", 0.9985, 0.3062, 0.6693], ["Zr", 0.5803, 0.8739, 0.5129], ["Al", 0.8687, 0.1341, 0.8371], ["Zr", 0.6622, 0.3112, 0.2472], ["O", 0.2629, 0.9341, 0.276], ["Al", 0.2854, 0.6694, 0.8365], ["O", 0.9576, 0.3037, 0.5011], ["O", 0.1742, 0.0485, 0.4557], ["Al", 0.7321, 0.6755, 0.5908], ["Al", 0.5669, 0.9119, 0.2287], ["Al", 0.0429, 0.5212, 0.9377], ["O", 0.2327, 0.1702, 0.9765], ["O", 0.7308, 0.8285, 0.6317], ["Zr", 0.7893, 0.0693, 0.3812], ["Zr", 0.9257, 0.1224, 0.1431], ["Al", 0.3627, 0.824, 0.3047], ["O", 0.352, 0.6872, 0.3709], ["N", 0.857, 0.5995, 0.5215], ["O", 0.247, 0.2584, 0.3979], ["Zr", 0.5628, 0.6922, 0.0509], ["O", 0.689, 0.391, 0.8503], ["Al", 0.9148, 0.6191, 0.3631], ["N", 0.6815, 0.4557, 0.3461], ["O", 0.7358, 0.2408, 0.4167], ["Al", 0.7531, 0.8646, 0.7784], ["O", 0.4561, 0.8284, 0.6134], ["O", 0.9701, 0.5982, 0.8207], ["O", 0.0861, 0.0277, 0.1377], ["Zr", 0.6746, 0.0008, 0.0011], ["Al", 0.7851, 0.072, 0.6298], ["Al", 0.6283, 0.5343, 0.8319], ["Al", 0.004, 0.2887, 0.9396], ["O", 0.8854, 0.802, 0.8244], ["O", 0.5159, 0.5781, 0.745], ["O", 0.5459, 0.6184, 0.1946], ["O", 0.5481, 0.091, 0.9114], ["Zr", 0.4486, 0.6439, 0.6064], ["O", 0.7623, 0.6334, 0.9982], ["O", 0.1765, 0.5179, 0.4443], ["Al", 0.9485, 0.5616, 0.6608], ["Al", 0.0785, 0.6913, 0.1621], ["O", 0.839, 0.9755, 0.0699], ["O", 0.5535, 0.0384, 0.135], ["O", 0.5118, 0.2578, 0.35], ["O", 0.4338, 0.2793, 0.9164], ["Al", 0.061, 0.0564, 0.5579], ["Al", 0.7781, 0.3457, 0.9747], ["O", 0.6555, 0.8615, 0.8945], ["O", 0.3832, 0.4564, 0.2949], ["O", 0.5407, 0.3041, 0.1155], ["O", 0.2839, 0.6091, 0.6877], ["O", 0.318, 0.2018, 0.1894], ["Zr", 0.4194, 0.1251, 0.0385], ["O", 0.1881, 0.8019, 0.0845], ["Al", 0.8352, 0.5572, 0.1189], ["O", 0.819, 0.2108, 0.7008], ["Zr", 0.2092, 0.3199, 0.0707], ["O", 0.8573, 0.424, 0.6741], ["O", 0.6579, 0.3756, 0.5782], ["Zr", 0.062, 0.8171, 0.7576], ["O", 0.1643, 0.392, 0.2222], ["O", 0.7672, 0.414, 0.1137], ["O", 0.5825, 0.225, 0.7088], ["Zr", 0.1799, 0.083, 0.831], ["O", 0.0322, 0.2518, 0.0826], ["Al", 0.7107, 0.3257, 0.7124], ["O", 0.2206, 0.8015, 0.805], ["O", 0.4395, 0.8238, 0.1622], ["Al", 0.2709, 0.5606, 0.3253], ["O", 0.3391, 0.4466, 0.0493], ["Al", 0.3702, 0.3043, 0.3076], ["O", 0.8159, 0.6575, 0.2395], ["O", 0.0304, 0.1896, 0.2988], ["N", 0.6032, 0.6861, 0.4939], ["N", 0.0194, 0.1872, 0.8183], ["O", 0.0772, 0.9496, 0.9047], ["O", 0.0605, 0.6836, 0.6306], ["O", 0.9127, 0.9812, 0.2855], ["Al", 0.8401, 0.6634, 0.8703], ["Al", 0.4798, 0.3955, 0.0083], ["Zr", 0.5392, 0.559, 0.3664], ["Al", 0.2875, 0.5919, 0.0497], ["O", 0.0251, 0.7066, 0.3067], ["Al", 0.0794, 0.9033, 0.0488], ["O", 0.9079, 0.0567, 0.5333], ["N", 0.386, 0.6981, 0.9712], ["Zr", 0.0731, 0.3532, 0.3618], ["O", 0.444, 0.5074, 0.5052], ["O", 0.1255, 0.3873, 0.9291], ["O", 0.4083, 0.1604, 0.5449], ["Zr", 0.837, 0.8431, 0.2005], ["Al", 0.2612, 0.1663, 0.5226], ["O", 0.9114, 0.4091, 0.9261], ["O", 0.3437, 0.9779, 0.9987], ["Al", 0.3337, 0.8345, 0.0444], ["O", 0.0862, 0.9668, 0.6768], ["O", 0.8002, 0.0111, 0.7722]]}, "structure_after_r2scan": {"lattice_angstrom": [[11.287, -0.448, -0.305], [-0.448, 11.387, -0.023], [-0.305, -0.023, 11.367]], "sites_fractional": [["O", 0.4739, 0.9101, 0.3652], ["O", 0.3299, 0.1179, 0.7294], ["N", 0.6646, 0.0426, 0.5277], ["O", 0.5599, 0.5312, 0.9361], ["O", 0.9329, 0.4531, 0.3498], ["O", 0.2257, 0.6163, 0.1604], ["O", 0.7309, 0.6237, 0.7507], ["Zr", 0.1873, 0.0874, 0.2929], ["O", 0.9858, 0.5765, 0.0687], ["O", 0.0775, 0.471, 0.687], ["O", 0.9712, 0.7975, 0.125], ["N", 0.8019, 0.1708, 0.9765], ["O", 0.1325, 0.2194, 0.6103], ["O", 0.6409, 0.8545, 0.1134], ["Al", 0.4756, 0.1722, 0.7942], ["O", 0.1791, 0.6084, 0.9027], ["Zr", 0.805, 0.4097, 0.4765], ["Al", 0.1611, 0.5809, 0.611], ["O", 0.772, 0.1549, 0.2222], ["Zr", 0.5794, 0.2024, 0.5123], ["O", 0.6886, 0.9151, 0.3212], ["Zr", 0.9989, 0.3078, 0.6965], ["Zr", 0.5837, 0.8595, 0.5007], ["Al", 0.8821, 0.1264, 0.8513], ["Zr", 0.6567, 0.2958, 0.2398], ["O", 0.2358, 0.9293, 0.299], ["Al", 0.2844, 0.6996, 0.823], ["O", 0.9495, 0.3089, 0.5195], ["O", 0.1922, 0.0609, 0.4844], ["Al", 0.7319, 0.6683, 0.5804], ["Al", 0.5486, 0.92, 0.2245], ["Al", 0.0461, 0.5138, 0.9392], ["O", 0.2345, 0.2016, 0.962], ["O", 0.734, 0.8209, 0.6259], ["Zr", 0.7936, 0.0649, 0.381], ["Zr", 0.9275, 0.1229, 0.1466], ["Al", 0.3418, 0.8283, 0.3091], ["O", 0.3289, 0.6866, 0.3747], ["N", 0.8612, 0.5992, 0.5216], ["O", 0.2372, 0.2705, 0.3667], ["Zr", 0.5675, 0.7015, 0.0159], ["O", 0.7026, 0.3871, 0.8461], ["Al", 0.9302, 0.6089, 0.3661], ["N", 0.6785, 0.4484, 0.3287], ["O", 0.7361, 0.2354, 0.4133], ["Al", 0.7474, 0.8549, 0.7783], ["O", 0.4638, 0.8014, 0.6018], ["O", 0.9522, 0.5886, 0.8319], ["O", 0.0813, 0.0314, 0.1463], ["Zr", 0.6665, 0.0107, 0.9974], ["Al", 0.7884, 0.0652, 0.6346], ["Al", 0.6228, 0.5141, 0.8012], ["Al", 0.0877, 0.2764, 0.9601], ["O", 0.8823, 0.7995, 0.8266], ["O", 0.5142, 0.5323, 0.6954], ["O", 0.5538, 0.6345, 0.1709], ["O", 0.5303, 0.0789, 0.9054], ["Zr", 0.4394, 0.6183, 0.5705], ["O", 0.7636, 0.6508, 0.0086], ["O", 0.1711, 0.5189, 0.4723], ["Al", 0.9427, 0.5602, 0.6738], ["Al", 0.0842, 0.69, 0.1482], ["O", 0.8397, 0.9666, 0.064], ["O", 0.5484, 0.0517, 0.1335], ["O", 0.513, 0.2456, 0.3467], ["O", 0.445, 0.2814, 0.8941], ["Al", 0.063, 0.0724, 0.5617], ["Al", 0.8074, 0.335, 0.9647], ["O", 0.6471, 0.8499, 0.8904], ["O", 0.3921, 0.4224, 0.2617], ["O", 0.536, 0.3008, 0.0994], ["O", 0.2941, 0.6306, 0.684], ["O", 0.3075, 0.1793, 0.1802], ["Zr", 0.4134, 0.1472, 0.0428], ["O", 0.1754, 0.8067, 0.0707], ["Al", 0.8355, 0.5606, 0.1188], ["O", 0.8273, 0.2052, 0.7117], ["Zr", 0.2496, 0.359, 0.1585], ["O", 0.8516, 0.4208, 0.6735], ["O", 0.6563, 0.3616, 0.5733], ["Zr", 0.0542, 0.829, 0.7605], ["O", 0.1441, 0.4407, 0.262], ["O", 0.7821, 0.4108, 0.0957], ["O", 0.5912, 0.202, 0.7031], ["Zr", 0.1904, 0.0654, 0.8513], ["O", 0.0483, 0.2496, 0.1052], ["Al", 0.7192, 0.3153, 0.7108], ["O", 0.2231, 0.8347, 0.8063], ["O", 0.4097, 0.8428, 0.1674], ["Al", 0.2035, 0.5852, 0.3255], ["O", 0.3654, 0.4603, 0.0444], ["Al", 0.3897, 0.3312, 0.3947], ["O", 0.8315, 0.6555, 0.2476], ["O", 0.0166, 0.1763, 0.3253], ["N", 0.6008, 0.67, 0.4731], ["N", 0.0384, 0.1772, 0.8316], ["O", 0.0606, 0.9463, 0.9123], ["O", 0.0586, 0.6874, 0.6474], ["O", 0.9057, 0.9684, 0.2913], ["Al", 0.8349, 0.6614, 0.8763], ["Al", 0.487, 0.4005, 0.9897], ["Zr", 0.5419, 0.5499, 0.327], ["Al", 0.2857, 0.5855, 0.0238], ["O", 0.0687, 0.6649, 0.3076], ["Al", 0.0643, 0.9057, 0.0601], ["O", 0.9078, 0.0572, 0.5386], ["N", 0.3864, 0.7157, 0.9584], ["Zr", 0.0725, 0.3412, 0.3926], ["O", 0.4364, 0.4724, 0.4652], ["O", 0.1541, 0.4185, 0.0025], ["O", 0.4001, 0.2358, 0.5301], ["Zr", 0.8174, 0.8409, 0.195], ["Al", 0.2761, 0.1632, 0.5859], ["O", 0.9532, 0.3718, 0.9039], ["O", 0.3153, 0.9934, 0.9831], ["Al", 0.3225, 0.845, 0.0336], ["O", 0.0839, 0.9824, 0.6845], ["O", 0.8015, 0.0036, 0.7762]]}, "run_times": ["r²SCAN and HSE06 on the channel's crystal in our DFT code (4 atoms): 11 s on 16 vCPUs (Intel Xeon).", "melt, quench and vibrations of the glass with PET-MAD, 6 runs (118 atoms): 1,166 to 4,016 s each on 4 vCPUs (AMD EPYC, Intel Xeon).", "r²SCAN relaxation of the glass in our DFT code, 6 runs (118 atoms): 136 to 766 s each on 16 vCPUs (AMD EPYC, Intel Xeon).", "levels of the glass in our DFT code, once with HSE06 and twice with dielectric-dependent PBE0, 6 runs (118 atoms): 195 to 764 s each on 16 vCPUs (AMD EPYC, Intel Xeon).", "melt and quench of the insulator on the channel with PET-MAD, 10 runs (295 atoms): 1,204 to 1,750 s each on 16 vCPUs (AMD EPYC, Intel Xeon).", "r²SCAN relaxation of the stack in our DFT code, 10 runs (385 atoms): 396 to 827 s each on 16 vCPUs (Intel Xeon)."]}